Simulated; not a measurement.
{"formula": "MgAg2Zn2", "space_group": "P4/mbm", "property": "optical response and colour of a metal", "method": {"name": "r²SCAN", "program": "dft", "known_error": "In our tests on 21 metals, its reflectance near 633 nm missed the measured one by 4 percentage points in the median, but by 19 to 28 in copper, TiN and AuAl₂, and in an earlier test by 38 in VN."}, "notes": ["The spectrum is that of independent particles, without local fields or spin–orbit coupling. The free electrons' damping isn't calculated, but taken as 0.1 eV. The transitions between bands are smeared by 0.1 eV, and their lifetimes, which would smooth peaks and dips, are left out.", "A reflectance is a flat surface's at normal incidence, and the colour is that of its mirror reflection in daylight. They and ε are means over polarisations. The film is free-standing and has that mean ε, and the sunlight is AM1.5G. The sphere is far smaller than the wavelength, and a value for a range is a mean over photon energy.", "r²SCAN puts the filled d bands of Ag too high, so any transitions from them begin too low, in a true metal by some tenths of an eV.", "The lowest plasmon is taken as the first energy at which ε₁ rises through zero with an ε₂ under 2, or under 5 if that zero is sharp. The strongest peak of energy loss can lie far higher. Over 8 eV ε₁ often grazes zero, so the plasmon can be many eV wide, and another zero could have counted. Its energy hasn't been tested against measurement."], "structure": {"cell": {"a": 7.366, "c": 3.073}, "sites": [["Mg", "2a", 0, 0, 0], ["Ag", "4h", 0.1746, 0.6746, 0.5], ["Zn", "4g", 0.3766, 0.8766, 0]], "relaxed_in": "r²SCAN", "starting_structure": "a calculated one from the Alexandria database"}, "values": {"unscreened_plasma_energy_of_free_electrons_eV": 5.87, "least_unscreened_plasma_energy_over_polarisations_eV": 5.71, "polarisation_of_plasmon_and_onset": "none, as they are those of the mean ε", "lowest_plasmon_eV": 10.77, "interband_onset_eV": null, "reflectance_percent": {"450 nm": 76, "550 nm": 74, "633 nm": 72, "650 nm": 71}, "permittivity_at_633_nm": {"ε1": -16, "ε2": 31}, "interband_ε2": {"0.5 eV": 44, "0.75 eV": 60, "1 eV": 73, "1.25 eV": 41, "1.5 eV": 29, "2 eV": 30, "3 eV": 9.1, "5 eV": 1.9}, "plasmonic_quality_−ε1/ε2_at_633_nm": 0.51, "colour_CIELAB": {"L*": 89, "a*": -1, "b*": -2, "C*": 2}, "sunlight_absorbed_by_an_opaque_piece_percent": 26, "daylight_through_a_10_nm_film_percent": 14, "width_of_hyperbolic_range_eV": 0.0, "absorption_of_a_small_sphere_in_water_um2_per_um3": {"400 to 700 nm": 9.5, "700 to 1350 nm": 3.2}, "mean_interband_ε2_from_800_to_2500_nm": 51}, "ground_state": {"method": "r²SCAN", "program": "dft", "energy_above_hull_meV_per_atom": 47, "magnetic_order": "none"}, "notes_on_the_results": {"notes": ["The free electrons' plasma energy is 5.87 eV (5.9 across c and 5.7 along c). With the transitions between bands, the lowest plasmon lies at 10.77 eV, where the mean ε₁ rises through zero and ε₂, with the free electrons' part, is 1.3. By axis, the lowest plasmons are: 7.71 eV (a zero at 0.77 eV is too damped) across c and none under 8 eV (a zero at 1.41 eV is too damped) along c.", "Up to 8 eV, the mean ε₂ of the transitions between bands has a local peak of 76 at 0.9 eV. It is already over 1 at 0.3 eV, the lowest energy that is looked at, so no onset is given. A clear window, in which it stays under 1 just above the plasmon, is looked for only where the plasmon lies under 5 eV.", "At 633 nm, depending on the polarisation, it reflects 75% across c and 66% along c, a contrast of 9 points.", "Between 0.5 and 5 eV, a small sphere of it in water absorbs with its most prominent peak at 4.96 eV, where its cross-section for each volume is 279 μm² per μm³ and ε is −3.4 + 1.6i for the polarisation that absorbs most. The sphere's plasmon needs ε₁ near −3.5 and a small ε₂.", "From 1.41 eV to 1.87 eV, ε₁ is negative for one polarisation and positive for another, and that is the widest of several such stretches. But to count as hyperbolic it has to be larger in size than ε₂ in both, and no such range is 0.05 eV wide. Within that stretch it comes nearest at 1.53 eV, where ε is −26 + 33i across c and 6.9 + 25i along c."]}, "run_times": {"this_property": ["r²SCAN single point with independent-particle optics (10 atoms, 350 k-points, 175-point k-mesh for the optics, 124 bands, k·p interpolation between the k-points): 41 s on 4 vCPUs (AMD EPYC)."]}}